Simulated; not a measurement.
{"formula": "Ti3SbN", "space_group": "Cmcm", "property": "Bader charges", "method": {"name": "r²SCAN, with Bader's analysis of the density", "program": "our DFT code", "known_error": "In our tests on over 100 crystals, our DFT code's and VASP's mean charges of an element differed by 0.01 e in the median, and by about 0.3 e at most, in perchlorates, where our DFT code's match a calculation with all the electrons."}, "notes": ["Sites are numbered by element in the order of the structure's list, and are given only where an element's atoms differ by 0.05 e or more.", "A Bader charge is not an oxidation state: in a salt it's usually smaller, and in an alloy it also counts how the atoms share the space.", "Our own script averages the atoms' charges, and gives any maximum of the density on a bond between two like atoms of a non-metal or metalloid to those atoms.", "Electrons between the atoms, as in an electride, count as an atom's unless the density has a maximum there.", "The values leave out spin–orbit coupling."], "structure": {"cell": {"a": 3.266, "b": 11.089, "c": 8.194}, "sites": [["Ti", "4c", 0, 0.0373, 0.25], ["Ti", "8f", 0, 0.3831, 0.0435], ["Sb", "4c", 0, 0.7443, 0.25], ["N", "4a", 0, 0, 0]], "relaxed_in": "r²SCAN", "starting_structure": "a calculated one, made by putting other elements into a structure from the Materials Project or the Crystallography Open Database and relaxing it with the learned potential PET-OMat"}, "values": {"mean_charges_e": {"Ti": 1.19, "Sb": -1.61, "N": -1.96}, "charges_of_unlike_sites_e": {"Ti1": 1.14, "Ti2": 1.22}, "mean_basin_volumes_Å3": {"Ti": 11.3, "Sb": 28.3, "N": 12.1}}, "ground_state": {"method": "r²SCAN", "program": "our DFT code", "energy_above_hull_meV_per_atom": 13, "magnetic_order": "none"}, "run_times": {"this_property": ["Our DFT code, r²SCAN single point with Bader charges (10 atoms, 600 k-points): 34 s on 4 vCPUs (AMD EPYC)."]}}